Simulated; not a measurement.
{"formula": "Sr4CuMn2O9", "space_group": "P1", "property": "refractive index and optical absorption", "method": {"name": "r²SCAN+U by independent particles, moved to HSE06's gap, without excitons, local fields, phonons or spin–orbit coupling", "program": "dft", "known_error": "We have no test on magnets, and in our tests on 54 other crystals with direct gaps over 1.2 eV, it missed the refractive index measured below the gap by 3% on average."}, "notes": ["In a magnet one shift for all transitions is crude, and those within an ion's own shell, which colour many such crystals, are missing.", "The onsets share the error of HSE06's gap. In our tests on 44 magnetic insulators of 3d metals, HSE06 missed the measured gap, mostly an edge of absorption, by 0.7 eV on average, and was usually too wide.", "Coordinates of k are in the reciprocal axes of the conventional cell.", "The remaining notes are on the crystal's structure and ground state.", "r²SCAN+U can choose the wrong magnetic order, or give one to a crystal that really has none."], "caution": "The crystal's structure or ground state is in some doubt; see the notes after the results.", "values": {"refractive_index_at_long_wavelengths": 2.05, "electronic_permittivity": 4.2, "refractive_index_at_589_nm": 2.11, "refractive_index_at_589_nm_by_polarisation": {"at 16° from b": 2.06, "at 45° from c": 2.07, "along a": 2.21}, "birefringence_at_long_wavelengths": 0.126, "birefringence_at_589_nm": 0.148, "abbe_number": 23, "onset_of_direct_absorption_at_1_per_μm_eV": 3.84, "onset_above_band_gap_eV": 0.38, "onset_of_direct_absorption_at_10_per_μm_eV": 4.59, "direct_absorption_at_589_nm_per_μm": 0, "efficiency_of_an_ideal_solar_cell_0.5_μm_thick_by_direct_absorption_percent": 0.3}, "structure": {"cell": {"a": 7.807, "b": 9.594, "c": 9.599, "alpha": 60.25, "beta": 89.84, "gamma": 89.97}, "sites": [["Sr", "1a", 0, 0, 0], ["Sr", "1a", 0, 0.3546, 0.287], ["Sr", "1a", 0.2438, 0.0285, 0.3115], ["Sr", "1a", 0.2488, 0.3067, 0.6656], ["Sr", "1a", 0.254, 0.6619, 0.9569], ["Sr", "1a", 0.4996, 0.9717, 0.9711], ["Sr", "1a", 0.5021, 0.3356, 0.333], ["Sr", "1a", 0.5029, 0.6849, 0.6262], ["Sr", "1a", 0.7469, 0.6633, 0.983], ["Sr", "1a", 0.7486, 0.3408, 0.6337], ["Sr", "1a", 0.7522, 0.9952, 0.3103], ["Sr", "1a", 0.992, 0.6378, 0.6452], ["Cu", "1a", 0.0086, 0.9424, 0.6958], ["Cu", "1a", 0.2489, 0.6679, 0.3666], ["Cu", "1a", 0.4896, 0.2769, 0.0323], ["Mn", "1a", 0.1551, 0.3369, 0.9673], ["Mn", "1a", 0.3444, 0.0052, 0.6362], ["Mn", "1a", 0.5856, 0.6697, 0.3023], ["Mn", "1a", 0.6755, 0.01, 0.6323], ["Mn", "1a", 0.8239, 0.3373, 0.9677], ["Mn", "1a", 0.9132, 0.6704, 0.299], ["O", "1a", 0.0271, 0.6771, 0.1278], ["O", "1a", 0.0574, 0.5108, 0.4559], ["O", "1a", 0.0577, 0.8224, 0.3108], ["O", "1a", 0.1995, 0.8544, 0.6257], ["O", "1a", 0.2023, 0.9856, 0.805], ["O", "1a", 0.2244, 0.1785, 0.4803], ["O", "1a", 0.2734, 0.4932, 0.7948], ["O", "1a", 0.2982, 0.1684, 0.9871], ["O", "1a", 0.2985, 0.3482, 0.1192], ["O", "1a", 0.4379, 0.8259, 0.3019], ["O", "1a", 0.4436, 0.5154, 0.4668], ["O", "1a", 0.4709, 0.6596, 0.1397], ["O", "1a", 0.5071, 0.0122, 0.4785], ["O", "1a", 0.5073, 0.1468, 0.6603], ["O", "1a", 0.5091, 0.8401, 0.7842], ["O", "1a", 0.6791, 0.3497, 0.1144], ["O", "1a", 0.6801, 0.175, 0.983], ["O", "1a", 0.7138, 0.4946, 0.7966], ["O", "1a", 0.748, 0.8254, 0.156], ["O", "1a", 0.7489, 0.6728, 0.4545], ["O", "1a", 0.751, 0.5175, 0.3091], ["O", "1a", 0.7847, 0.1816, 0.4751], ["O", "1a", 0.8178, 0.9959, 0.7945], ["O", "1a", 0.8212, 0.864, 0.6182], ["O", "1a", 0.9902, 0.1847, 0.1367], ["O", "1a", 0.9915, 0.3108, 0.8283], ["O", "1a", 0.9923, 0.4908, 0.9626]], "relaxed_in": "r²SCAN+U (U = 1.7 eV on Mn)", "starting_structure": "a calculated one from the Materials Project"}, "ground_state": {"method": "r²SCAN+U", "program": "dft", "energy_above_hull_meV_per_atom": 0, "magnetic_order": "ferrimagnetic", "kind_of_order_is_decided_in_this_method": false}, "notes_on_the_results": {"notes": ["Every transition is moved up by 1.60 eV, which makes the least direct gap 3.71 eV, as in HSE06. The band gap in HSE06 is 3.45 eV, and without a phonon or the flip of a spin nothing is absorbed between the two.", "The transition across r²SCAN+U's least direct gap, at a point near k = (0.45, 0.57, 0.26), is forbidden or nearly so: its Kane energy 2|p|²/m is under 0.01 eV. The first transition at that point whose mean Kane energy is 1 eV or more lies 1.77 eV higher.", "The polarisations' onsets lie close together: their spread, from where one reaches 1 per μm to where all do, is 0.05 eV.", "Up to 11 eV, the mean ε₂, smoothed by 0.1 eV, has peaks of 4.1 at 5.5 eV, 4.1 at 6.2 eV, 4.7 at 7.2 eV and 3.1 at 9.5 eV.", "The remaining notes are on the crystal's structure and ground state.", "The magnetic order is undecided, since the lowest states are too close to rank with confidence.", "The gap depends on the order: in r²SCAN+U and on the same k-points, another state, with opposed spins and no net moment, has a gap that is 0.08 eV wider.", "The crystal has moments on Cu, which has no U, and in our tests on such compounds the gap in r²SCAN+U was typically a third of HSE06's."]}, "run_times": {"this_property": ["HSE06 single point with band energies (48 atoms, 18 k-points, bands at 7 k-points, spin-polarised): 2.3 min on 32 vCPUs (AMD EPYC).", "r²SCAN+U single point with independent-particle optics (48 atoms, 64 k-points, 443 bands, k·p interpolation between the k-points, spin-polarised): 7.8 min on 16 vCPUs (AMD EPYC).", "r²SCAN+U single point with independent-particle optics (48 atoms, 64 k-points, 1 k-point for the optics, 157 empty bands, spin-polarised): 9.9 min on 16 vCPUs (Intel Xeon).", "Together these used 6.0 vCPU-hours."]}}